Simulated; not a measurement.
{"formula": "Ba2CuZnCr2F14", "space_group": "C2/c", "property": "effective masses", "method": {"name": "r²SCAN+U without spin–orbit coupling or phonons, as the bare bands' conductivity masses, averaged over each edge's carriers at 300 K", "program": "The DFT code and BoltzTraP2 26.3.1"}, "notes": ["A carrier's mass is the harmonic mean over directions.", "The distance to the next band is the least at one k-point, among the states within 0.1 eV of the edge.", "A density-of-states mass is that of one band with both spins which would hold as many carriers.", "The moments are held in their order, which a real crystal may have lost at 300 K. Another order, even of nearly the same energy, can halve or double a heavy mass.", "Values are capped at 50 mₑ. A heavier mass is only rough, and the interpolation's noise can make it far too light.", "These masses can depend strongly on the U, and with the same U two codes differed by a quarter in one of our tests. Real carriers in such a crystal may hop as small polarons, which are left out.", "Coordinates of k are in the reciprocal axes of the conventional cell.", "The remaining notes are on the crystal's structure and ground state.", "r²SCAN+U can choose the wrong magnetic order, or give one to a crystal that really has none."], "caution": "Some of these results are doubtful; see the notes after them.", "values": {"electron_mass_mₑ": "over 50", "electron_masses_by_direction_mₑ": {"along c": 39, "along b": "over 50", "along a": "over 50"}, "electron_density_of_states_mass_mₑ": 18, "effective_density_of_conduction_states_at_300_K_per_cm3": 1.9e+21, "conduction_bottom_at": "zone-boundary point k = (0.5, 0.5, 0)", "distance_to_the_next_conduction_band_of_its_spin_eV": 0.0, "distance_to_the_conduction_bottom_of_the_other_spin_eV": 2.94, "hole_mass_mₑ": "over 50", "hole_masses_by_direction_mₑ": {"along b": 31, "along a": "over 50", "normal to the ab plane": "over 50"}, "hole_density_of_states_mass_mₑ": 12, "effective_density_of_valence_states_at_300_K_per_cm3": 1e+21, "valence_top_at": "zone-boundary point k = (1, 0, 0)", "distance_to_the_next_valence_band_of_its_spin_eV": 0.0, "distance_to_the_valence_top_of_the_other_spin_eV": 0.96}, "structure": {"cell": {"a": 13.957, "b": 5.17, "c": 14.405, "beta": 91.25}, "sites": [["Ba", "8f", 0.1861, 0.4322, 0.1203], ["Cu", "4a", 0, 0, 0], ["Zn", "4e", 0, 0.9443, 0.25], ["Cr", "8f", 0.1186, 0.4886, 0.3734], ["F", "8f", 0.0051, 0.3892, 0.6628], ["F", "8f", 0.0515, 0.0642, 0.1216], ["F", "8f", 0.0765, 0.3088, 0.4828], ["F", "8f", 0.1105, 0.1953, 0.2909], ["F", "8f", 0.1357, 0.2159, 0.9524], ["F", "8f", 0.1692, 0.3069, 0.7761], ["F", "8f", 0.2461, 0.4054, 0.4099]], "relaxed_in": "r²SCAN+U (U = 1 eV on Cr)", "starting_structure": "a calculated one from the Materials Project"}, "ground_state": {"method": "r²SCAN+U", "program": "dft", "energy_above_hull_meV_per_atom": 17, "magnetic_order": "ferrimagnetic", "kind_of_order_is_decided_in_this_method": false}, "notes_on_the_results": {"notes": ["Electrons, whose edge lies at the zone-boundary point k = (0.5, 0.5, 0): 39.4 mₑ along c, 290 along b and 1300 along a, with a harmonic mean of 100. Their density-of-states mass, that of one band with both spins which would hold as many carriers as all their valleys do, is 17.7 mₑ. At the edge's own wavevector, the next band of its spin lies 0.05 eV higher. Among the states within 0.1 eV of the edge, that vertical distance falls to zero. The other spin's edge lies about 2.94 eV higher.", "Holes, whose edge lies at the zone-boundary point k = (1, 0, 0): 30.7 mₑ along b, 55 along a and 220 normal to the ab plane, with a harmonic mean of 54. Their density-of-states mass, that of one band with both spins which would hold as many carriers as all their valleys do, is 11.8 mₑ. At the edge's own wavevector, the next band of its spin lies 0.01 eV lower. Among the states within 0.1 eV of the edge, that vertical distance falls to zero. The other spin's edge lies about 0.96 eV lower.", "The gap of these bands, 1.52 eV, is well under HSE06's, 4.38, but HSE06 can overstate the gaps of such compounds, so either may be the nearer.", "The remaining notes are on the crystal's structure and ground state.", "The magnetic order is undecided, since the lowest states are too close to rank with confidence.", "The crystal has moments on Cu, which has no U, and in our tests on such compounds the gap in r²SCAN+U was typically a third of HSE06's."], "on_the_method": {"known_error": "We have no test on magnets or on bands as narrow as its electrons' and holes', whose masses depend strongly on the functional and the U, and whose real carriers often hop as small polarons."}}, "run_times": {"this_property": ["r²SCAN+U single point with band energies, 7 runs (40 atoms, 80 k-points, spin-polarised): from 43 s (bands at 1 k-point) to 2.7 min (bands at 160 k-points) on 16 vCPUs (AMD EPYC), summing to 13 min.", "BoltzTraP2, band interpolation and Boltzmann transport (40 atoms, 9 bands, 35 irreducible k-points): 4 s on 4 vCPUs (AMD EPYC).", "Together these used 3.5 vCPU-hours."]}}